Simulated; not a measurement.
{"formula": "TmIn3", "space_group": "Pm-3m", "property": "relaxed structure and ground state", "method": {"name": "r²SCAN", "program": "our DFT code", "in_general": "The crystal is relaxed with density functional theory in our DFT code, a plane-wave PAW code, using r²SCAN, a meta-GGA functional, with spin. DFT starts from a learned potential's guess (PET-MAD or PET-OMat) where that lies near the starting structure, and from the starting structure too where the guess goes far. A few collinear magnetic orders are tried wherever a moment survives, and the relaxation keeps the starting symmetry unless such an order lowers it. All this is at 0 K, for perfectly ordered crystals, without zero-point energy, spin–orbit coupling, a Hubbard U or long-range dispersion forces.", "caveats": ["Holding 4f in the core leaves false steps in formation energy. Beyond La's own error against measurement, our sesquioxides in plain r²SCAN are bound too weakly by 0.4 eV for each Pr, 0.25 for Nd and 0.1 for Sm, and too strongly by up to 0.1 for Tb to Er and 0.2 for Tm.", "The steps are smaller in alloys. The energy above competing phases mostly cancels these steps. A frozen 4f shell overstates the lanthanides' contraction. In our r²SCAN tests against measured cells, insulators' volumes were typically 2% too large with Pr or Nd and 1 to 2% too small with Dy to Tm, against 0.5% too large with Y, La or Lu.", "Our PAW files hold the 4f electrons of Tm in the core, as those of a trivalent ion, so its 4f moments and levels are left out unless a method treats that shell by name."]}, "notes": ["Tm is calculated as trivalent, with its 4f electrons held in the core, so their moment and levels are left out. Its PAW file is pslibrary's, regenerated by Quantum ESPRESSO 7.5's atomic code with an added f projector that was set by agreement with VASP.", "Holding 4f in the core leaves false steps in formation energy. Beyond La's own error against measurement, our sesquioxides in plain r²SCAN are bound too weakly by 0.4 eV for each Pr, 0.25 for Nd and 0.1 for Sm, and too strongly by up to 0.1 for Tb to Er and 0.2 for Tm. Gd's and Lu's, with 4f in the valence, are 0.15 and 0.2 too weak on that scale. The steps are smaller in alloys. The energy above competing phases mostly cancels these steps. A frozen 4f shell overstates the lanthanides' contraction. In our r²SCAN tests against measured cells, insulators' volumes were typically 2% too large with Pr or Nd and 1 to 2% too small with Dy to Tm, against 0.5% too large with Y, La or Lu."], "values": {"volume_Å3_per_atom": 23.93, "density_g_per_cm3": 8.91, "band_gap_eV": 0.0, "magnetic_order_without_4f_moments": "none"}, "structure": {"cell": {"a": 4.574}, "sites": [["Tm", "1a", 0, 0, 0], ["In", "3c", 0, 0.5, 0.5]], "relaxed_in": "r²SCAN", "starting_structure": "a measured one from the Crystallography Open Database", "before_relaxation": {"space_group": "Pm-3m", "cell": {"a": 4.549}, "sites": [["Tm", "1a", 0, 0, 0], ["In", "3c", 0, 0.5, 0.5]]}}, "measured": ["Measured at an unlisted temperature: a = 4.549 Å (Yatsenko et al., Journal of the Less-Common Metals 90, 95, 1983; COD 1539395). The relaxed volume is 1.7% larger."], "notes_on_the_results": {"notes": ["Relaxed TmIn₃: space group Pm-3m, 4 atoms in the primitive cell, 23.93 Å³ per atom, 8.91 g/cm³", "Neighbours: Tm has 12 In at 3.23 Å [cuboctahedron]. In has 4 Tm at 3.23 Å and 8 In at 3.23 Å [cuboctahedron].", "Formation energy: −0.479 eV per atom, from hcp Tm (space group P6_3/mmc) and tetragonal In (space group I4/mmm).", "Magnetism: no moments. No lower state came from starting with parallel or opposed spins. Tm's 4f moment is left out, since its 4f electrons are held in the core.", "Band gap (r²SCAN): none, so it is a metal. The density of states at the Fermi level, averaged over about 0.1 eV, is 0.48 per eV per atom."]}, "run_times": {"this_calculation": ["Our DFT code, r²SCAN single point, 8 runs: from 4 s (4 atoms, 5×5×5 k-mesh, spin-polarised) to 12 s (8 atoms, 250 k-points, spin-polarised, light settings) on 4 vCPUs (Intel Xeon), summing to 65 s.", "Our DFT code, r²SCAN relaxation (4 atoms, 500 k-points, 5 steps): 9 s on 4 vCPUs (Intel Xeon).", "Our DFT code, r²SCAN relaxation (4 atoms, 2,916 k-points, 4 steps): 4 s on 16 vCPUs (AMD EPYC).", "Our DFT code, r²SCAN single point with band energies (4 atoms, 500 k-points, bands at 91 k-points): 6 s on 4 vCPUs (Intel Xeon).", "Together these used 6.4 vCPU-minutes."]}}